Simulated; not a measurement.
{"formula": "Ca2AgGe", "space_group": "P4/mmm", "property": "plasma frequency and Fermi velocity", "method": {"name": "r²SCAN", "program": "The DFT code and BoltzTraP2 26.3.1", "known_error": "In our tests on 28 metals, its plasma frequencies missed the measured ones by 13% in the median and were mostly too high, most of all in the magnets Fe and FeSn, at 1.7 and 2.6 times the measured."}, "notes": ["BoltzTraP2 interpolated the bands from 495 irreducible k-points. The sums over the Fermi surface are at 300 K, without spin–orbit coupling. The plasma frequency is Drude's, unscreened. All electrons are taken to have one mean free path λ, which isn't calculated. Correlations that make electrons heavier are left out."], "caution": "The crystal's structure or ground state is in some doubt; see the notes after the results.", "structure": {"cell": {"a": 3.559, "c": 7.641}, "sites": [["Ca", "2g", 0, 0, 0.2594], ["Ag", "1c", 0.5, 0.5, 0], ["Ge", "1d", 0.5, 0.5, 0.5]], "relaxed_in": "r²SCAN", "starting_structure": "a calculated one from the Alexandria database"}, "values": {"plasma_frequency_eV": 5.2, "rms_fermi_velocity_1e5_m_per_s": 8.4, "resistivity_times_mean_free_path_1e-16_ohm_m2": 16.0, "lowest_plasma_frequency_eV": 2.54, "highest_plasma_frequency_eV": 6.12, "resistivity_times_mean_free_path_along_best_axis_1e-16_ohm_m2": 11.6, "resistivity_times_mean_free_path_along_worst_axis_1e-16_ohm_m2": 63.8}, "ground_state": {"method": "r²SCAN", "program": "dft", "energy_above_hull_meV_per_atom": 107, "magnetic_order": "none"}, "notes_on_the_results": {"notes": ["The plasma frequency is 6.12 eV in the ab plane and 2.54 along c, with a root mean square of 5.20. On their own k-mesh, these sums have 0.36 states per eV and atom at the Fermi level.", "The resistivity times λ is 11.6 × 10⁻¹⁶ Ω m² in the ab plane and 63.8 along c, with a harmonic mean of 16.0.", "The remaining notes are on the crystal's structure and ground state.", "Another structure of this formula, one from the Materials Project in space group Fm-3m, lies 60 meV per atom below the crystal."]}, "run_times": {"this_property": ["r²SCAN single point with band energies, 5 runs (4 atoms, 486 k-points): from 14 s (bands at 84 k-points) to 27 s (bands at 495 k-points) on 4 vCPUs (Intel Xeon), summing to 93 s.", "BoltzTraP2, band interpolation and Boltzmann transport, 3 runs (4 atoms): from 7 s (3 bands, 84 irreducible k-points) to 10 s (4 bands, 495 irreducible k-points) on 4 vCPUs (AMD EPYC), summing to 26 s.", "Together these used 7.9 vCPU-minutes."]}}